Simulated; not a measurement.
{"formula": "Na2CeCdO4", "space_group": "P2/m", "property": "relaxed structure and formation energy", "method": {"name": "r²SCAN", "program": "dft", "known_error": "On oxides and halides in our tests, it missed measured formation enthalpies by 0.07 eV per atom and volumes by 1% on average. Its competing phases and elements may have used any of our builds. Put on one zero, their energies agreed within 0.13 meV per atom in nine of ten, but about one magnetic run in fifty ended in another state."}, "notes": ["A learned potential took the relaxation's first steps, and DFT finished it. No distortion of lower symmetry was looked for, except any that an order of spins or orbitals brings, so the crystal may be unstable against one.", "The hull is built from a list of measured and predicted phases of these elements, in the same method. Most of those were relaxed by a learned potential and then loosely by DFT, which in a few left the potential's cell as it was.", "A label such as Na1 counts that element's sites, in the structure's order.", "The formation energy is relative to bcc Na, fcc Ce, hcp Cd and O₂ molecules.", "Our list of phases has no other structure of this formula, so none was compared.", "The gap of an oxide of Zn, Cd, In or tetravalent Sn in r²SCAN is often half the real one."], "values": {"formation_energy_eV_per_atom": -2.298, "energy_above_hull_meV_per_atom": 21, "cohesive_energy_eV_per_atom": 4.62, "band_gap_eV": 2.27, "gap_is_direct": false, "least_direct_gap_eV": 2.31, "density_g_per_cm3": 5.45, "volume_Å3_per_atom": 13.8, "magnetic_order": "none", "dimensions_of_bonding": 3, "is_polar": false, "nearest_neighbours_Å": {"Ce–O": 2.21, "Cd–O": 2.36, "Na–O": 2.37}, "neighbours": {"Na1": "6 O (2 at 2.37 and 4 at 2.49 Å) [NaO₆ octahedron, angles 83 to 97°]", "Na2": "6 O (2 at 2.51 and 4 at 2.55 Å) [NaO₆ octahedron, angles 86 to 94°]", "Ce": "6 O (2 at 2.21 and 4 at 2.30 Å) [CeO₆ octahedron, angles 82 to 98°]", "Cd": "6 O (4 at 2.36 and 2 at 2.37 Å) [CdO₆ octahedron, angles 84 to 96°]", "O1": "2 Ce at 2.30 Å, 3 Na (1 at 2.37 and 2 at 2.55 Å) and 1 Cd at 2.37 Å", "O2": "1 Ce at 2.21 Å, 2 Cd at 2.36 Å and 3 Na (2 at 2.49 and 1 at 2.51 Å)"}, "shortest_distances_of_other_pairs_Å": {"Na–Na": 3.36, "Ce–Cd": 3.36, "Na–Ce": 3.36, "Na–Cd": 3.36, "Ce–Ce": 3.48, "Cd–Cd": 3.48}, "lowest_mixture_of_other_formulas": [{"formula": "Na2CeO3", "space_group": "C2/c", "share_of_atoms": 0.75, "formation_energy_eV_per_atom": -2.673, "structure_is_from": "the Materials Project"}, {"formula": "CdO", "space_group": "Fm-3m", "share_of_atoms": 0.25, "formation_energy_eV_per_atom": -1.257, "structure_is_from": "the Materials Project"}], "energy_above_that_mixture_meV_per_atom": 21}, "structure": {"cell": {"a": 5.736, "b": 3.483, "c": 5.85, "beta": 109.12}, "sites": [["Na", "1a", 0, 0, 0], ["Na", "1e", 0.5, 0.5, 0], ["Ce", "1f", 0, 0.5, 0.5], ["Cd", "1g", 0.5, 0, 0.5], ["O", "2m", 0.2229, 0, 0.7239], ["O", "2n", 0.2487, 0.5, 0.2797]], "relaxed_in": "r²SCAN", "before_relaxation": {"source": "a calculated one from the Alexandria database", "space_group": "P2/m", "cell": {"a": 5.804, "b": 3.515, "c": 5.939, "beta": 109.04}, "sites": [["Na", "1a", 0, 0, 0], ["Na", "1e", 0.5, 0.5, 0], ["Ce", "1f", 0, 0.5, 0.5], ["Cd", "1g", 0.5, 0, 0.5], ["O", "2m", 0.2194, 0, 0.7218], ["O", "2n", 0.2466, 0.5, 0.2805]]}}, "notes_on_the_results": {"notes": ["Through its 6 O, Na1 shares edges with 6 Na, 4 Ce and 2 Cd, and corners with 6 Cd. Through its 6 O, Na2 shares edges with 6 Na, 2 Ce and 4 Cd, and corners with 6 Ce. Through its 6 O, Ce shares edges with 6 Na, 2 Ce and 4 Cd, and corners with 6 Na. Through its 6 O, Cd shares edges with 6 Na, 4 Ce and 2 Cd, and corners with 6 Na.", "No moments survive from a start with parallel spins.", "The band gap is indirect, from a point near k = (0.37, 0.14, −0.62) to the zone-boundary point k = (0, 0, 0.5). The least direct gap lies at a point near k = (0.37, 0.09, −0.62). Here k is in the reciprocal axes of the conventional cell."]}, "run_times": {"relaxation_and_ground_state": ["The learned potential PET-MAD, first guess at the structure, which DFT may not use (8 atoms): 9 s on 4 vCPUs (Intel Xeon).", "r²SCAN single point, 2 runs (8 atoms): 7 s (80 k-points, spin-polarised) and 30 s (336 k-points) on 4 vCPUs (Intel Xeon).", "r²SCAN relaxation (8 atoms, 80 k-points, 5 steps): 9 s on 4 vCPUs (Intel Xeon).", "r²SCAN single point with band energies, 3 runs (8 atoms, 80 k-points): from 10 s (bands at 30 k-points) to 23 s (bands at 40 k-points) on 4 vCPUs (Intel Xeon), summing to 54 s.", "Together these used 7.3 vCPU-minutes."]}}